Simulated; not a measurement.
{"material": "amorphous SiO₂/largely crystalline HfO₂ with an oxide layer of 75% Gd and 25% Ra", "family": "dipole layers between amorphous silica and largely crystalline hafnia", "design": {"dopant": "Gd", "codopant": "Ra", "share": 25}, "added_cations_1e14_per_cm2": {"Gd": 5.44, "Ra": 1.81}, "method": "Learned potentials made this structure. NEP89 quenched the two films, and PET-MAD relaxed them, and then, with every mass set to 25 u, melted the middle of the stack at 5000 K, held it at 3200 K for 4.5 ps, cooled it to 1400 K in 9 ps and then to 100 K, and relaxed it. r²SCAN in VASP at 420 eV (PAW, Γ point, dipole correction) then relaxed it for up to 12 steps, towards 0.12 eV/Å. Atoms tagged 0 stayed where the potentials put them, and those tagged 2 moved as one body. A threshold shift is the vacuum step of a blank, which is the same stack with a layer of HfO₂, less this stack's. The learned potential is poor for open 4f shells, so it melted Y in place of Gd, and only the DFT relaxation tells the two apart. There Gd is trivalent, with its 4f electrons held in the core, so their levels are left out of the gap. Our DFT code has no PAW file of Eu, Gd or Yb with 4f in the core, so VASP calculated these cells. The undoped ones are our DFT code's.", "check_against_measurements": "This method missed its check: for six elements, differences between mean shifts were 0.32 V off, where 0.25 was allowed and predicting no change gives 0.44. That supports a large change's direction, and not its size. The other quantities are unchecked. Measured with Gd alone, in other stacks: about −0.35 V from a cap of unknown dose, though +0.11 V without the gate's silicon overlayer (Caraveo-Frescas et al., Applied Physics Letters, 2012). No measured shift was compared for Ra.", "limits": "There is no silicon channel, gate metal or fixed charge, and the layer was put at the interface by hand. The potentials have no explicit long-range electrostatics. PET-MAD's energies favour large dipoles more than r²SCAN's do, so it probably exaggerates differences between layers. The slab's free faces can set its gap. The melt's height is fixed by an assumed volume for each oxide, which the added thickness mostly repeats.", "note": "This is one small glass. Its step scatters from glass to glass by 0.6 to 1.2 V, depending on the layer, so only the mean of many is a prediction. A state's shares are of its weight inside VASP's PAW spheres, and another division would give other shares.", "zero_of_the_shifts": "The blank only adds HfO₂ to HfO₂, which should shift nothing, yet its vacuum step lies 0.26 ± 0.05 V from that of the stack with no layer, for an unknown cause. So the zero of these shifts is unsure by about that much, and those from the blank were mostly more negative than the measured ones.", "threshold_shift_of_all_cells_V": {"mean": -0.665, "standard_error": 0.073, "cells": 128, "mean_from_the_stack_with_no_layer": -0.4}, "r2SCAN": {"vacuum_step_hafnia_less_silica_eV": -0.524, "slab_gap_eV": 4.178, "highest_filled_state_shares": {"Si": 0.0, "O": 0.91, "Hf": 0.06, "Gd": 0.03, "Ra": 0.0}, "lowest_empty_state_shares": {"Si": 0.0, "O": 0.12, "Hf": 0.84, "Gd": 0.03, "Ra": 0.0}, "threshold_shift_V": -0.869, "largest_force_left_eV_per_angstrom": 0.062, "dopants": {"Gd": {"effective_coordination_number": 5.32, "oxygen_bond_angstrom": 2.283, "share_of_its_oxygens_on_Si": 0.38, "share_of_its_oxygens_on_Hf": 0.65}, "Ra": {"effective_coordination_number": 7.77, "oxygen_bond_angstrom": 2.947, "share_of_its_oxygens_on_Si": 0.06, "share_of_its_oxygens_on_Hf": 0.94}}, "Si_O_Si_bridges": 44, "oxygens_on_one_Si": 8, "O_O_bonds": 0}, "structure_from_the_learned_potentials": {"cell_angstrom": [10.5, 10.5, 29.0], "elements": "Si O O O O O O O O O Si Si O Si O O O O O Si O O Si Si Si O O Si O O O O O Si Si Si Si O O O Si O Si O O Si O Si O O O O O O O Si Si O O Si O Si Si O O Si O O O O O Si Hf Hf O Hf Hf O O O Hf O Hf O O O O O O O O O O O Hf Hf O O O O O O O O O O O Hf O O O Hf O Hf Hf O Hf O O Hf O Hf Hf O O Hf O O Hf O O Hf Hf O Hf O O O Hf O Hf O O Hf Gd O Gd Gd O O O Gd O O Gd O O O O Ra Gd O Ra", "tags": "0100100000001111101000011001101000111101010101101010101100100110000111101112121222122222222111221122211212211212121112121222111221112121111212211111111111111111111", "positions_angstrom": [[1.001, 0.464, 6.034], [0.728, 9.17, 9.802], [0.733, 9.462, 5.407], [10.414, 1.648, 5.692], [2.699, 8.609, 11.458], [9.079, 9.995, 8.371], [3.467, 5.588, 7.246], [7.79, 6.24, 5.046], [2.524, 7.428, 5.421], [0.857, 7.606, 7.359], [3.625, 1.691, 6.497], [9.263, 5.832, 5.628], [4.395, 4.249, 14.264], [4.062, 9.412, 11.311], [5.476, 2.242, 12.88], [7.142, 4.342, 12.232], [7.188, 6.695, 11.501], [1.061, 4.887, 7.595], [0.502, 9.956, 12.374], [0.24, 6.236, 7.988], [2.949, 3.075, 6.984], [9.174, 3.035, 7.725], [0.988, 7.881, 5.756], [7.904, 5.22, 11.131], [3.059, 4.462, 11.007], [4.939, 6.402, 5.098], [7.831, 2.153, 5.668], [9.29, 1.659, 10.91], [0.266, 6.302, 9.572], [4.55, 7.909, 7.178], [4.947, 1.748, 10.146], [6.599, 3.22, 7.725], [0.977, 0.293, 7.64], [2.572, 4.368, 7.858], [5.194, 2.851, 14.438], [0.079, 10.363, 8.912], [0.333, 6.022, 11.141], [7.417, 8.996, 10.226], [10.41, 6.859, 5.036], [5.303, 8.433, 11.82], [3.802, 6.824, 6.213], [8.124, 2.351, 9.948], [9.294, 2.764, 6.102], [7.802, 4.81, 9.556], [5.089, 1.95, 5.83], [6.373, 7.864, 10.72], [2.892, 4.192, 9.426], [7.906, 3.385, 8.702], [3.172, 2.942, 11.736], [3.947, 0.714, 7.731], [3.929, 0.33, 12.086], [9.305, 6.053, 7.253], [10.435, 1.111, 9.91], [6.349, 5.993, 7.208], [1.551, 4.981, 11.567], [4.419, 1.832, 11.7], [7.565, 9.588, 8.702], [6.233, 4.165, 5.271], [0.461, 7.448, 11.867], [6.339, 5.727, 5.601], [6.504, 0.295, 8.476], [4.969, 0.559, 8.987], [1.094, 8.895, 11.376], [2.498, 0.951, 5.586], [7.126, 8.416, 7.682], [6.422, 2.822, 6.138], [9.533, 4.225, 5.376], [9.44, 5.388, 11.585], [5.636, 7.161, 9.483], [4.192, 5.424, 11.512], [4.451, 9.729, 9.768], [5.906, 7.376, 7.913], [1.682, 3.93, 19.578], [8.601, 5.576, 19.895], [0.954, 3.633, 17.697], [8.717, 6.967, 23.535], [1.426, 0.228, 18.95], [1.714, 8.221, 21.951], [3.499, 9.367, 20.102], [1.717, 0.246, 22.146], [3.466, 9.633, 22.435], [5.216, 8.221, 21.953], [7.068, 7.231, 16.381], [10.469, 5.817, 23.959], [3.466, 3.01, 23.906], [8.716, 5.494, 22.149], [10.466, 8.257, 23.908], [5.215, 2.971, 21.95], [6.962, 3.009, 23.905], [6.966, 8.26, 23.91], [3.468, 0.57, 23.959], [0.04, 9.562, 20.289], [6.901, 4.491, 20.301], [8.619, 8.359, 17.862], [3.466, 4.382, 22.435], [10.466, 9.632, 22.437], [1.716, 4.504, 15.278], [5.734, 6.947, 14.976], [10.467, 3.009, 23.904], [6.965, 0.57, 23.964], [1.717, 2.972, 21.95], [6.91, 9.712, 20.238], [10.008, 7.071, 19.943], [3.467, 5.819, 23.962], [7.27, 7.146, 19.877], [8.715, 8.221, 21.953], [5.218, 0.246, 22.145], [10.25, 1.164, 15.835], [5.771, 8.32, 17.714], [5.215, 5.496, 22.146], [7.152, 2.56, 18.275], [6.966, 9.632, 22.439], [4.307, 6.661, 19.467], [1.718, 6.966, 23.533], [5.122, 4.93, 19.267], [8.913, 4.681, 18.192], [7.357, 3.935, 16.833], [8.715, 0.245, 22.15], [0.89, 1.939, 19.737], [5.217, 1.717, 23.533], [8.749, 0.924, 14.595], [8.716, 1.718, 23.535], [5.216, 6.967, 23.535], [6.965, 5.82, 23.959], [3.564, 4.059, 20.354], [10.167, 8.384, 16.592], [4.498, 1.845, 15.428], [10.467, 0.57, 23.96], [1.717, 1.719, 23.533], [1.815, 5.918, 19.105], [3.976, 4.018, 17.862], [1.432, 7.646, 19.854], [6.965, 4.383, 22.434], [10.311, 4.339, 20.33], [10.467, 4.383, 22.434], [1.302, 8.662, 18.123], [8.297, 5.574, 15.951], [0.429, 6.636, 16.28], [8.656, 8.699, 19.806], [1.719, 5.497, 22.143], [10.333, 4.69, 16.152], [3.462, 8.26, 23.905], [8.715, 2.971, 21.951], [5.354, 8.308, 19.638], [9.218, 9.649, 13.519], [8.453, 0.712, 11.929], [5.561, 5.723, 13.176], [1.147, 3.376, 13.405], [10.002, 2.715, 11.919], [0.23, 9.732, 15.278], [9.815, 3.904, 14.324], [9.418, 2.538, 18.83], [2.867, 1.081, 17.971], [9.211, 2.815, 16.584], [8.221, 2.676, 13.36], [6.701, 3.261, 14.973], [8.494, 8.263, 15.273], [10.281, 0.515, 17.771], [1.344, 1.857, 14.966], [5.136, 1.429, 19.433], [2.824, 2.737, 16.453], [6.222, 5.476, 17.563], [3.231, 6.456, 16.521]]}, "structure_after_r2SCAN": {"cell_angstrom": [10.5, 10.5, 29.0], "elements": "Si O O O O O O O O O Si Si O Si O O O O O Si O O Si Si Si O O Si O O O O O Si Si Si Si O O O Si O Si O O Si O Si O O O O O O O Si Si O O Si O Si Si O O Si O O O O O Si Hf Hf O Hf Hf O O O Hf O Hf O O O O O O O O O O O Hf Hf O O O O O O O O O O O Hf O O O Hf O Hf Hf O Hf O O Hf O Hf Hf O O Hf O O Hf O O Hf Hf O Hf O O O Hf O Hf O O Hf Gd O Gd Gd O O O Gd O O Gd O O O O Ra Gd O Ra", "tags": "0100100000001111101000011001101000111101010101101010101100100110000111101112121222122222222111221122211212211212121112121222111221112121111212211111111111111111111", "positions_angstrom": [[1.001, 0.464, 6.034], [0.713, 9.173, 9.798], [0.733, 9.462, 5.407], [10.414, 1.648, 5.692], [2.643, 8.579, 11.439], [9.079, 9.995, 8.371], [3.467, 5.588, 7.246], [7.79, 6.24, 5.046], [2.524, 7.428, 5.421], [0.857, 7.606, 7.359], [3.625, 1.691, 6.497], [9.263, 5.832, 5.628], [4.012, 4.145, 14.111], [4.009, 9.377, 11.273], [5.329, 2.228, 12.794], [7.06, 4.285, 12.166], [7.159, 6.679, 11.509], [1.061, 4.887, 7.595], [0.38, 9.914, 12.366], [0.24, 6.236, 7.988], [2.949, 3.075, 6.984], [9.174, 3.035, 7.725], [0.988, 7.881, 5.756], [7.857, 5.197, 11.134], [2.971, 4.434, 11.005], [4.939, 6.402, 5.098], [7.831, 2.153, 5.668], [9.197, 1.608, 10.896], [0.21, 6.303, 9.568], [4.55, 7.909, 7.178], [4.899, 1.732, 10.096], [6.599, 3.22, 7.725], [0.977, 0.293, 7.64], [2.572, 4.368, 7.858], [4.835, 2.767, 14.328], [0.072, 10.376, 8.921], [0.274, 6.0, 11.136], [7.403, 8.956, 10.211], [10.41, 6.859, 5.036], [5.267, 8.439, 11.798], [3.802, 6.824, 6.213], [8.067, 2.316, 9.91], [9.294, 2.764, 6.102], [7.808, 4.806, 9.546], [5.089, 1.95, 5.83], [6.346, 7.839, 10.726], [2.864, 4.19, 9.415], [7.906, 3.385, 8.702], [3.047, 2.887, 11.642], [3.947, 0.714, 7.731], [3.819, 0.305, 12.006], [9.305, 6.053, 7.253], [10.4, 1.128, 9.911], [6.349, 5.993, 7.208], [1.466, 4.943, 11.543], [4.296, 1.804, 11.613], [7.565, 9.588, 8.702], [6.233, 4.165, 5.271], [0.415, 7.422, 11.862], [6.339, 5.727, 5.601], [6.504, 0.295, 8.476], [4.963, 0.53, 8.975], [1.035, 8.878, 11.383], [2.498, 0.951, 5.586], [7.126, 8.416, 7.682], [6.422, 2.822, 6.138], [9.533, 4.225, 5.376], [9.388, 5.37, 11.6], [5.627, 7.138, 9.475], [4.096, 5.41, 11.502], [4.436, 9.693, 9.735], [5.906, 7.376, 7.913], [1.201, 3.643, 19.564], [8.133, 5.295, 19.833], [0.498, 3.319, 17.696], [8.237, 6.65, 23.453], [1.03, -0.073, 18.93], [1.233, 7.905, 21.869], [2.976, 9.1, 20.059], [1.236, -0.07, 22.063], [2.986, 9.317, 22.352], [4.736, 7.905, 21.871], [6.712, 7.058, 16.38], [9.989, 5.501, 23.876], [2.986, 2.694, 23.824], [8.236, 5.178, 22.067], [9.986, 7.94, 23.825], [4.734, 2.654, 21.867], [6.482, 2.693, 23.823], [6.485, 7.943, 23.828], [2.987, 0.254, 23.877], [-0.45, 9.266, 20.221], [6.45, 4.194, 20.238], [8.204, 8.089, 17.806], [2.986, 4.065, 22.352], [9.986, 9.315, 22.355], [1.393, 4.306, 15.389], [5.366, 6.827, 14.986], [9.986, 2.692, 23.822], [6.485, 0.253, 23.882], [1.236, 2.655, 21.867], [6.456, 9.415, 20.186], [9.533, 6.773, 19.883], [2.987, 5.503, 23.88], [6.803, 6.859, 19.807], [8.235, 7.905, 21.871], [4.738, -0.071, 22.063], [9.858, 0.941, 15.792], [5.343, 8.108, 17.686], [4.735, 5.179, 22.064], [6.736, 2.342, 18.166], [6.485, 9.316, 22.357], [3.852, 6.408, 19.359], [1.237, 6.65, 23.451], [4.684, 4.678, 19.219], [8.514, 4.453, 18.114], [6.956, 3.771, 16.81], [8.235, -0.071, 22.068], [0.464, 1.625, 19.691], [4.736, 1.4, 23.451], [8.405, 0.696, 14.504], [8.236, 1.401, 23.452], [4.735, 6.65, 23.453], [6.484, 5.504, 23.877], [3.097, 3.811, 20.274], [9.76, 8.19, 16.528], [4.066, 1.69, 15.17], [9.986, 0.253, 23.878], [1.237, 1.402, 23.45], [1.331, 5.615, 19.066], [3.698, 3.711, 17.794], [0.952, 7.349, 19.78], [6.484, 4.066, 22.352], [9.828, 4.037, 20.27], [9.987, 4.066, 22.352], [0.854, 8.398, 18.08], [7.885, 5.402, 15.903], [0.017, 6.453, 16.222], [8.192, 8.402, 19.749], [1.239, 5.18, 22.06], [9.975, 4.512, 16.153], [2.982, 7.944, 23.822], [8.235, 2.654, 21.868], [4.89, 8.044, 19.57], [8.982, 9.45, 13.4], [8.331, 0.608, 11.825], [5.444, 5.567, 13.232], [0.952, 3.299, 13.446], [9.826, 2.662, 11.945], [-0.138, 9.53, 15.207], [9.546, 3.864, 14.284], [8.983, 2.25, 18.744], [2.444, 0.773, 17.933], [8.796, 2.615, 16.438], [7.973, 2.557, 13.369], [6.304, 3.223, 14.911], [8.125, 8.082, 15.228], [9.884, 0.242, 17.696], [0.92, 1.672, 14.929], [4.752, 1.179, 19.438], [2.462, 2.449, 16.463], [5.836, 5.294, 17.556], [2.921, 6.32, 16.482]]}, "run_times": ["melt and quench of 2 cells with the learned potential PET-MAD, 64 runs (163 atoms): 2,218 to 5,334 s each on 4 vCPUs (AMD EPYC, Intel Xeon).", "r²SCAN relaxation in VASP, 128 runs (163 atoms): 1,166 to 4,806 s each on 16 vCPUs (AMD EPYC, Intel Xeon).", "HSE06 single point in VASP, 4 runs (163 atoms): 1,309 to 2,585 s each on 16 vCPUs (AMD EPYC, Intel Xeon)."]}